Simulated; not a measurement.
{"formula": "LaRu2AsN", "space_group": "Cmcm", "property": "electric field gradients and quadrupole couplings", "method": {"name": "r²SCAN", "program": "dft", "known_error": "In our tests on 74 crystals, 83 quadrupole couplings of various elements lay typically 10% from the measured ones, and within 25% four times in five, though small ones can be far off."}, "notes": ["The gradients are for atoms at rest. Vzz is the tensor's principal value of largest size. A coupling is the size of eQVzz/h, for the isotope's tabulated quadrupole moment Q (Stone, IAEA, INDC(NDS)-0833, 2021)."], "caution": "Some of these results are doubtful; see the notes after them.", "structure": {"cell": {"a": 3.919, "b": 11.339, "c": 7.279}, "sites": [["La", "4c", 0, 0.4546, 0.25], ["Ru", "8f", 0, 0.163, 0.052], ["As", "4c", 0, 0.7295, 0.25], ["N", "4a", 0, 0, 0]], "relaxed_in": "r²SCAN", "starting_structure": "a calculated one, made by putting other elements into a structure from the Materials Project or the Crystallography Open Database and relaxing it with the learned potential PET-OMat"}, "values": {"sites": {"La": {"Vzz_1e21_V_per_m2": -2.12, "asymmetry": 0.32, "isotope": "139La", "quadrupole_coupling_size_MHz": 10.5, "highest_NQR_line_MHz": 2.24}, "Ru": {"Vzz_1e21_V_per_m2": 3.36, "asymmetry": 0.16, "isotope": "101Ru", "quadrupole_coupling_size_MHz": 37.3, "highest_NQR_line_MHz": 11.1}, "As": {"Vzz_1e21_V_per_m2": 0.52, "asymmetry": 0.51, "Vzz_axis": "along a", "isotope": "75As", "quadrupole_coupling_size_MHz": 3.88, "highest_NQR_line_MHz": 2.02}, "N": {"Vzz_1e21_V_per_m2": -1.59, "asymmetry": 0.65, "isotope": "14N", "quadrupole_coupling_size_MHz": 0.786, "highest_NQR_line_MHz": 0.718}}}, "ground_state": {"method": "r²SCAN", "program": "dft", "energy_above_hull_meV_per_atom": 27, "magnetic_order": "none"}, "notes_on_the_results": {"notes": ["At As, a coarser mesh of k-points changes the gradient by 6%.", "By Löwdin's projections, As's p orbital along the axis of Vzz holds 1.17 electrons, and the two across it 1.17 each on average. These counts move charge from anions to cations, so they compare only between sites with like neighbours, and to about 0.03 electron. In our tests an imbalance of under 0.2 electron followed the gradient poorly.", "At La, Ru and N, a coarser mesh of k-points may change the gradient by up to a quarter, or by 0.04 × 10²¹ V/m² where it is small."]}, "run_times": {"this_property": ["r²SCAN single point with electric field gradients, 2 runs (10 atoms): 16 s (2,400 k-points) and 17 s (1,152 k-points) on 16 vCPUs (AMD EPYC).", "r²SCAN single point (10 atoms, 540 k-points): 37 s on 4 vCPUs (AMD EPYC).", "Together these used 11 vCPU-minutes."]}}